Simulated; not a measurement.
{"formula": "Pr2SiO4Te", "space_group": "Pbcm", "property": "band gap", "method": {"name": "HSE06, without phonons or spin–orbit coupling, but for the values that name the coupling", "program": "our DFT code", "known_error": "In our tests on six semiconductors with 4f electrons in the core, HSE06's gap was narrower than the measured one, mostly an edge of absorption, by 0.35 eV on average and by up to 0.6."}, "notes": ["Real 4f levels can lie within the gap, and absorb light below it.", "The remaining notes are on the crystal's structure and ground state.", "Pr is calculated as trivalent, with its 4f electrons held in the core, so their moment and levels are left out. Its PAW file is pslibrary's, regenerated with an added f projector that was set by agreement with VASP.", "Pr's filled 4f level can really lie above the anions' bands, and narrow the gap greatly. Pr₂O₃'s measured optical gap is 3.9 eV (quoted by Boust et al., arXiv:2110.00400), while in our test HSE06 gave 5.3 with Pr's 4f shell frozen.", "The ground state's values with spin–orbit coupling are our DFT code's without it, plus the changes that VASP finds in r²SCAN, since our DFT code can't add it with our PAW files that hold 4f electrons in the core."], "structure": {"cell": {"a": 6.373, "b": 7.293, "c": 11.302}, "sites": [["Pr", "4c", 0.1115, 0.25, 0], ["Pr", "4d", 0.3877, 0.5405, 0.25], ["Si", "4c", 0.6127, 0.25, 0], ["O", "8e", 0.234, 0.5794, 0.0356], ["O", "8e", 0.453, 0.2289, 0.614], ["Te", "4d", 0.0976, 0.9259, 0.25]], "relaxed_in": "r²SCAN", "starting_structure": "a measured one from the Crystallography Open Database"}, "values": {"band_gap_eV": 2.88, "gap_type": "direct", "valence_top_at": "Γ", "conduction_bottom_at": "Γ", "least_direct_gap_eV": 2.88, "band_gap_with_spin_orbit_eV": 2.8, "least_direct_gap_with_spin_orbit_eV": 2.8}, "ground_state": {"method": "r²SCAN", "program": "our DFT code", "energy_above_hull_meV_per_atom": 0, "band_gap_eV": 2.48, "band_gap_with_spin_orbit_eV": 2.41, "magnetic_order_without_4f_moments": "none"}, "notes_on_the_results": {"notes": ["The gap with spin–orbit coupling is HSE06's, less the 0.08 eV that the coupling takes from the gap in VASP's r²SCAN on this structure. That is only an estimate. The least direct gap with it is estimated in the same way. The coupling can't be added in our DFT code, since our PAW files with 4f electrons in the core are only scalar-relativistic."]}, "run_times": {"this_property": ["Our DFT code, HSE06 single point with band energies (32 atoms, 18 k-points, bands at 5 k-points): 6.7 min on 16 vCPUs (AMD EPYC)."]}}